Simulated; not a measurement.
{"formula": "Sr2NBr", "space_group": "R-3m", "property": "electric field gradients and quadrupole couplings", "method": {"name": "r²SCAN", "program": "dft", "known_error": "In our tests on 74 crystals, 83 quadrupole couplings of various elements lay typically 10% from the measured ones, and within 25% four times in five, though small ones can be far off."}, "notes": ["The gradients are for atoms at rest. Vzz is the tensor's principal value of largest size. A coupling is the size of eQVzz/h, for the isotope's tabulated quadrupole moment Q (Stone, IAEA, INDC(NDS)-0833, 2021).", "The remaining notes are on the crystal's structure and ground state.", "The gap in r²SCAN is typically 20 to 30% too narrow, by our tests."], "structure": {"cell": {"a": 3.932, "c": 21.985}, "sites": [["Sr", "6c", 0, 0, 0.2728], ["N", "3a", 0, 0, 0], ["Br", "3b", 0, 0, 0.5]], "relaxed_in": "r²SCAN", "starting_structure": "a measured one from the Crystallography Open Database"}, "values": {"sites": {"Sr": {"Vzz_1e21_V_per_m2": 3.06, "asymmetry": 0.0, "isotope": "87Sr", "quadrupole_coupling_size_MHz": 22.5, "highest_NQR_line_MHz": 3.76}, "N": {"Vzz_1e21_V_per_m2": 1.05, "asymmetry": 0.0, "isotope": "14N", "quadrupole_coupling_size_MHz": 0.518, "highest_NQR_line_MHz": 0.388}, "Br": {"Vzz_1e21_V_per_m2": 6.96, "asymmetry": 0.0, "Vzz_axis": "along c", "isotope": "79Br", "quadrupole_coupling_size_MHz": 51.9, "highest_NQR_line_MHz": 26.0}}}, "ground_state": {"method": "r²SCAN", "program": "dft", "energy_above_hull_meV_per_atom": 0, "magnetic_order": "none"}, "notes_on_the_results": {"notes": ["By Löwdin's projections, Br's p orbital along the axis of Vzz holds 1.75 electrons, and the two across it 1.81 each on average. These counts move charge from anions to cations, so they compare only between sites with like neighbours, and to about 0.03 electron. In our tests an imbalance of under 0.2 electron followed the gradient poorly."]}, "run_times": {"this_property": ["r²SCAN single point with electric field gradients (4 atoms, 400 k-points): 4 s on 4 vCPUs (AMD EPYC).", "r²SCAN single point (4 atoms, 400 k-points): 4 s on 4 vCPUs (AMD EPYC).", "Together these used 32 vCPU-seconds."]}}